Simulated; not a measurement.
{"formula": "AgNiSbS3", "space_group": "P2_12_12_1", "property": "electric field gradients and quadrupole couplings", "method": {"name": "r²SCAN", "program": "our DFT code", "known_error": "In our tests on 74 crystals, 83 quadrupole couplings of various elements lay typically 10% from the measured ones, and within 25% four times in five, though small ones can be far off."}, "notes": ["The gradients are for atoms at rest. Vzz is the tensor's principal value of largest size. A coupling is the size of eQVzz/h, for the isotope's tabulated quadrupole moment Q (Stone, IAEA, INDC(NDS)-0833, 2021). A site's number counts its element's sites in the structure's order.", "Spin–orbit coupling is left out, which can move the gradients at and beside Sb. In our tests it moved some heavy elements' by next to nothing, and Bi's in Bi₂Se₃ by over half.", "The gradient at Ni is less sure than the known error says. In our repeats of gradients over 0.3 × 10²¹ V/m² that passed our other checks, our DFT code's and VASP's sizes differed by over a quarter at 17 of 48 sites of Ni and 12 of 44 of Ir, against 4% of all others.", "The remaining notes are on the crystal's structure and ground state.", "r²SCAN puts Cu's and Ag's filled d levels too high, so such a compound's gap is typically 0.6 to 1.1 eV too narrow, and can close."], "caution": "Some of these results are doubtful; see the notes after them.", "values": {"sites": {"Ag": {"Vzz_1e21_V_per_m2": 5.15, "asymmetry": 0.46}, "Ni": {"Vzz_1e21_V_per_m2": -11.6, "asymmetry": 0.31, "isotope": "61Ni", "quadrupole_coupling_size_MHz": 45.3, "highest_NQR_line_MHz": 23.0}, "Sb": {"Vzz_1e21_V_per_m2": -26.7, "asymmetry": 0.45, "Vzz_axis": "at 49° to its shortest bond (to S)", "isotope": "121Sb", "quadrupole_coupling_size_MHz": 350, "highest_NQR_line_MHz": 101}, "S1": {"Vzz_1e21_V_per_m2": -7.48, "asymmetry": 0.99, "isotope": "33S", "quadrupole_coupling_size_MHz": 12.5, "highest_NQR_line_MHz": 7.22}, "S2": {"Vzz_1e21_V_per_m2": -4.14, "asymmetry": 0.27, "isotope": "33S", "quadrupole_coupling_size_MHz": 6.95, "highest_NQR_line_MHz": 3.52}, "S3": {"Vzz_1e21_V_per_m2": -8.7, "asymmetry": 0.81, "isotope": "33S", "quadrupole_coupling_size_MHz": 14.6, "highest_NQR_line_MHz": 8.06}}}, "structure": {"cell": {"a": 5.075, "b": 7.727, "c": 13.024}, "sites": [["Ag", "4a", 0.0277, 0.1283, 0.4399], ["Ni", "4a", 0.018, 0.6125, 0.7445], ["Sb", "4a", -0.0054, 0.1524, 0.1333], ["S", "4a", 0.1638, 0.1246, 0.911], ["S", "4a", 0.1952, 0.3563, 0.7097], ["S", "4a", 0.2126, 0.6047, 0.8942]], "relaxed_in": "r²SCAN", "starting_structure": "a calculated one from the Open Quantum Materials Database"}, "ground_state": {"method": "r²SCAN", "program": "our DFT code", "energy_above_hull_meV_per_atom": 33, "magnetic_order": "none"}, "notes_on_the_results": {"notes": ["By Löwdin's projections, Sb's p orbital along the axis of Vzz holds 1.00 electrons, and the two across it 0.74 each on average. These counts move charge from anions to cations, so they compare only between sites with like neighbours, and to about 0.03 electron. In our tests such counts followed large changes of a gradient, but not always those of about 10%.", "Where the asymmetry is near 1, Vzz's sign and axis say little."]}, "run_times": {"this_property": ["Our DFT code, r²SCAN single point with electric field gradients (24 atoms, 80 k-points): 21 s on 16 vCPUs (AMD EPYC).", "Our DFT code, r²SCAN single point (24 atoms, 80 k-points): 28 s on 16 vCPUs (AMD EPYC).", "Together these used 13 vCPU-minutes."]}}